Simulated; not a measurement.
{"formula": "LaRu2Ga2B", "space_group": "P4/mmm", "property": "relaxed structure and formation energy", "method": {"name": "r²SCAN", "program": "dft", "known_error": "On alloys and other crystals with few anions or none in our tests, it missed measured formation enthalpies by 0.05 eV per atom and volumes by 1.5% on average. Its competing phases and elements may have used one too. Put on one zero, their energies agreed within 0.13 meV per atom in nine of ten, but about one magnetic run in fifty ended in another state."}, "notes": ["A learned potential took the relaxation's first steps, and DFT finished it. No distortion of lower symmetry was looked for, except any that an order of spins or orbitals brings, so the crystal may be unstable against one.", "The hull is built from a list of measured and predicted phases of these elements, in the same method. Most of those were relaxed by a learned potential and then loosely by DFT, which in a few left the potential's cell as it was.", "In our tests the cohesive energies of 22 transition metals missed by 0.4 eV per atom on average, and a compound carries its elements' errors in proportion.", "The states at the Fermi level are averaged over about 0.1 eV.", "Our list of phases has no other structure of this formula, so none was compared."], "values": {"formation_energy_eV_per_atom": -0.682, "energy_above_hull_meV_per_atom": 0, "cohesive_energy_eV_per_atom": 5.41, "band_gap_eV": 0.0, "states_at_fermi_level_per_eV_per_atom": 0.24, "unenhanced_sommerfeld_coefficient_mJ_per_K2_per_mol_of_atoms": 0.56, "density_g_per_cm3": 8.23, "volume_Å3_per_atom": 16.53, "magnetic_order": "none", "dimensions_of_bonding": 3, "is_polar": false, "nearest_neighbours_Å": {"Ru–B": 2.1, "Ru–Ga": 2.57, "La–B": 2.81}, "neighbours": {"La": "2 B at 2.81 Å (180° apart), 8 Ga at 3.25 Å and 8 Ru at 3.51 Å", "Ru": "2 B at 2.10 Å (180° apart), 4 Ga at 2.57 Å, 4 Ru at 2.97 Å and 4 La at 3.51 Å", "Ga": "4 Ru at 2.57 Å, 2 Ga at 2.67 and 2.96 Å and 4 La at 3.25 Å", "B": "4 Ru at 2.10 Å and 2 La at 2.81 Å [BRu₄La₂ octahedron]"}, "lowest_mixture_of_other_formulas": [{"formula": "La2Ru7B8", "space_group": "P4_2/m", "share_of_atoms": 0.354, "formation_energy_eV_per_atom": -0.567, "structure_is_by_analogy": true}, {"formula": "LaRuGa2", "space_group": "Pnma", "share_of_atoms": 0.333, "formation_energy_eV_per_atom": -0.643, "structure_is_from": "OQMD"}, {"formula": "LaRu2Ga3", "space_group": "Cmcm", "share_of_atoms": 0.25, "formation_energy_eV_per_atom": -0.54, "structure_is_from": "Alexandria"}, {"formula": "RuGa2", "space_group": "Fddd", "share_of_atoms": 0.062, "formation_energy_eV_per_atom": -0.439, "structure_is_from": "the Materials Project"}], "energy_above_that_mixture_meV_per_atom": -104}, "structure": {"cell": {"a": 4.197, "c": 5.629}, "sites": [["La", "1a", 0, 0, 0], ["Ru", "2e", 0, 0.5, 0.5], ["Ga", "2h", 0.5, 0.5, 0.2373], ["B", "1b", 0, 0, 0.5]], "relaxed_in": "r²SCAN", "before_relaxation": {"source": "a calculated one from the Alexandria database", "space_group": "P4/mmm", "cell": {"a": 4.22, "c": 5.65}, "sites": [["La", "1a", 0, 0, 0], ["Ru", "2e", 0, 0.5, 0.5], ["Ga", "2h", 0.5, 0.5, 0.2352], ["B", "1b", 0, 0, 0.5]]}}, "notes_on_the_results": {"notes": ["The formation energy is relative to double hcp La, hcp Ru, α-Ga and α-rhombohedral B.", "The relaxed crystal is itself among the listed phases, one from Alexandria.", "No lower state came from starting with parallel spins.", "Its electrons could fill whole bands, but these overlap the next by at least 0.77 eV."]}, "run_times": {"relaxation_and_ground_state": ["The learned potential PET-MAD, first guess at the structure, which DFT may not use (6 atoms): 12 s on 4 vCPUs (AMD EPYC).", "r²SCAN single point, 5 runs (6 atoms): from 6 s (360 k-points, light settings) to 14 s (864 k-points) on 4 vCPUs (AMD EPYC), summing to 48 s.", "r²SCAN relaxation (6 atoms, 392 k-points, 7 steps): 16 s on 4 vCPUs (AMD EPYC).", "r²SCAN single point with band energies (6 atoms, 490 k-points, bands at 207 k-points): 16 s on 4 vCPUs (AMD EPYC).", "Together these used 6.1 vCPU-minutes."]}}